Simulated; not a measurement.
{"formula": "Zr5Sn3B", "space_group": "P6_3/mcm", "property": "surface energy and work function", "of": {"face": "(1 1 -2 0)", "termination": "Zr, with 2 Sn at 0.26 Å beneath it as cut"}, "method": {"name": "r²SCAN on a slab", "program": "dft", "known_error": "In our r²SCAN tests, work functions were 0.2 eV too low on average and up to 0.7 (37 faces of 16 crystals), and five elements' mean surface energies within 21% of measurement; compounds' are untested."}, "notes": ["The surface stress is rough: in our test on one face of a metal, it went from 0.8 to 1.9 N/m with the mesh and the thickness.", "The cut breaks 25.5 Zr–Sn (2.96 to 3.25 Å), 18.5 Zr–Zr (3.68 Å) and 4.6 Sn–Sn (3.39 Å) bonds per nm², for the two new faces together.", "The slab is bare and stoichiometric. A learned potential (PET-OMat) chose its cut and starting positions, from which r²SCAN relaxed it. A reconstruction may have been missed, and no other thickness was tried.", "The values leave out spin–orbit coupling."], "values": {"surface_energy_J_per_m2": 1.57, "work_function_eV": 4.3, "tensile_surface_stress_averaged_over_directions_N_per_m": 1.6, "outer_atoms_move_out_from_slab_middle_A": {"Zr": -0.24}}, "structure": {"cell": {"a": 8.552, "c": 5.829}, "sites": [["Zr", "4d", "1/3", "2/3", 0], ["Zr", "6g", 0.2295, 0, 0.25], ["Sn", "6g", 0.6013, 0, 0.25], ["B", "2b", 0, 0, 0]], "relaxed_in": "r²SCAN", "starting_structure": "a calculated one from the Materials Project", "slab": {"atoms": 54, "thickness_A": 12.8, "surface_cell": {"a": 5.83, "b": 14.81, "gamma": 90.0}}}, "ground_state": {"method": "r²SCAN", "program": "dft", "energy_above_hull_meV_per_atom": 0, "magnetic_order": "none"}, "run_times": {"this_property": ["The learned potential PET-OMat, first guess at the structure, which DFT may not use (18 atoms): 8 s on 4 vCPUs (Intel Xeon).", "The learned potential PET-OMat, screening and relaxations of candidate slabs, 3 runs (at most 112 atoms): from 69 s (1 face) to 2.7 min (12 faces) on 16 vCPUs, summing to 5.2 min.", "r²SCAN relaxation in a fixed cell (36 atoms, 35 k-points, cell with vacuum, 4 steps): 26 s on 16 vCPUs (AMD EPYC).", "r²SCAN single point, 3 runs: from 66 s (18 atoms, 640 k-points) to 2.8 min (18 atoms, 630 k-points) on 4 vCPUs, summing to 5.3 min.", "r²SCAN single point (36 atoms, 336 k-points): 3.3 min on 16 vCPUs (AMD EPYC).", "r²SCAN relaxation in a fixed cell, 4 runs (cell with vacuum): from 28 s (36 atoms, 25 k-points, 5 steps) to 2.2 min (72 atoms, 15 k-points, 6 steps) on 16 vCPUs (AMD EPYC), summing to 4.2 min.", "r²SCAN single point, 5 runs: from 18 s (18 atoms, 588 k-points) to 2.6 min (72 atoms, 28 k-points, cell with vacuum) on 16 vCPUs, summing to 5.0 min.", "Together these used 5.2 vCPU-hours.", "These runs were for 5 cuts of its faces together."]}}